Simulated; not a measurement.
{"formula": "PbNiPuO6", "space_group": "P-31c", "property": "electric field gradients and quadrupole couplings", "method": {"name": "r²SCAN+U (U = 2.4 eV on Ni and 1 eV on Pu)", "program": "our DFT code", "known_error": "In our tests on 74 crystals, none a known magnet or with a U, 83 quadrupole couplings lay typically 10% from the measured ones, but small ones can be far off, and in four salts with nearly degenerate d orbitals Fe's Mössbauer splittings were mostly 1.6 to 3 times too large."}, "notes": ["The gradients are for atoms at rest. Vzz is the tensor's principal value of largest size. A coupling is the size of eQVzz/h, for the isotope's tabulated quadrupole moment Q (Stone, IAEA, INDC(NDS)-0833, 2021).", "Spin–orbit coupling is left out, which can move the gradients at and beside Pb and Pu. In our tests it moved some heavy elements' by next to nothing, and Bi's in Bi₂Se₃ by over half.", "The gradient at Ni is less sure than the known error says. In our repeats of gradients over 0.3 × 10²¹ V/m² that passed our other checks, our DFT code's and VASP's sizes differed by over a quarter at 17 of 48 sites of Ni and 12 of 44 of Ir, against 4% of all others.", "We haven't compared a gradient at Pb with measurement, so the known error doesn't cover it.", "The gradients are those of the magnetic state, whose order, uneven filling of the orbitals or slight distortion can give a site a gradient or an asymmetry that the structure's symmetry forbids. Where it makes a site's atoms differ, the largest is given. An NQR line leaves out the hyperfine field of that order, which would split it.", "The remaining notes are on the crystal's structure and ground state.", "In our tests on oxides, the gap in r²SCAN with a U missed measured ones by 0.5 eV on average, and was about as often too wide as too narrow.", "With spin–orbit coupling a gap in r²SCAN+U is usually too narrow, so it needn't be nearer the real one than the gap without.", "r²SCAN+U can choose the wrong magnetic order, or give one to a crystal that really has none."], "caution": "Some of these results are doubtful; see the notes after them.", "values": {"sites": {"Pb": {"Vzz_1e21_V_per_m2": -1.52, "asymmetry": 0.0}, "Ni": {"Vzz_1e21_V_per_m2": -1.2, "asymmetry": 0.0, "isotope": "61Ni", "quadrupole_coupling_size_MHz": 4.68, "highest_NQR_line_MHz": 2.34}, "Pu": {"Vzz_1e21_V_per_m2": null}, "O": {"Vzz_1e21_V_per_m2": 7.42, "asymmetry": 0.92, "Vzz_axis": "towards a neighbouring Pb", "isotope": "17O", "quadrupole_coupling_size_MHz": 4.59, "highest_NQR_line_MHz": 1.23}}}, "structure": {"cell": {"a": 5.251, "c": 9.501}, "sites": [["Pb", "2b", 0, 0, 0], ["Ni", "2c", "1/3", "2/3", 0.25], ["Pu", "2d", "2/3", "1/3", 0.25], ["O", "12i", -0.0014, 0.3445, 0.6313]], "relaxed_in": "r²SCAN+U (U = 2.4 eV on Ni and 1 eV on Pu)", "starting_structure": "a calculated one from the Alexandria database"}, "ground_state": {"method": "r²SCAN+U", "program": "our DFT code", "energy_above_hull_meV_per_atom": 143, "magnetic_order": "antiferromagnetic"}, "notes_on_the_results": {"notes": ["In 10²¹ V/m², Vzz comes out as +13.0 (asymmetry 0.00) at Pu. That isn't given as a value, since the f shell may be partly filled, and this calculation can't be relied on for which of its orbitals are filled.", "By Löwdin's projections, O's p orbital along the axis of Vzz holds 1.49 electrons, and the two across it 1.67 each on average. These counts move charge from anions to cations, so they compare only between sites with like neighbours, and to about 0.03 electron. In our tests an imbalance of under 0.2 electron followed the gradient poorly.", "Where the asymmetry is near 1, Vzz's sign and axis say little.", "The remaining notes are on the crystal's structure and ground state.", "The ground state's moments on plutonium are the spins alone, without the orbital moments that spin–orbit coupling brings. The real moments on plutonium, and their order, may be quite different, or they may vanish.", "The electrons with a U may settle in several states, and this is the lowest that a search found in this cell."]}, "run_times": {"this_property": ["Our DFT code, r²SCAN+U single point with electric field gradients (18 atoms, 196 k-points, spin-polarised): 47 s on 16 vCPUs (Intel Xeon).", "Our DFT code, r²SCAN+U single point (18 atoms, 196 k-points, spin-polarised): 26 s on 16 vCPUs (AMD EPYC).", "Together these used 19 vCPU-minutes."]}}